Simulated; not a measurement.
{"material": "amorphous SiO₂/largely crystalline HfO₂ with an oxide layer of 50% Ba and 50% Tl, at 10.9×10¹⁴ cations/cm²", "family": "thinner and thicker dipole layers between amorphous silica and largely crystalline hafnia", "design": {"dopant": "Tl", "codopant": "Ba", "share": 50, "cations": 12}, "added_cations_1e14_per_cm2": {"Ba": 5.44, "Tl": 5.44}, "method": "Learned potentials made this structure. NEP89 quenched the two films, and PET-MAD relaxed them, and then, with every mass set to 25 u, melted the middle of the stack at 5000 K, held it at 3200 K for 4.5 ps, cooled it to 1400 K in 9 ps and then to 100 K, and relaxed it. r²SCAN at 500 eV (PAW, Γ point, dipole correction) then relaxed it for up to 12 steps, towards 0.12 eV/Å. Atoms tagged 0 stayed where the potentials put them, and those tagged 2 moved as one body. The undoped stacks' and crystalline oxides' values were calculated beforehand in the DFT code, with the same PAW files. A threshold shift is the vacuum step of a blank, which is the same stack with a layer of HfO₂, less this stack's. The blank's layer has as many cations as this one. What HSE06 adds to the blank is taken from a blank with eight. No cell was tested for whether bonds still join the silica to the hafnia.", "check_against_measurements": "At this dose the method failed its check. With La, Al and Y, mean shifts from the blank were 0.37 V off, where predicting no shift gives 0.29, though the three came out in the measured order. From the stack with no layer, which wasn't the check's zero, they were 0.20 V off. The measured values were interpolated or scaled from other doses, and the other elements and quantities are unchecked at this one. No measured shift was compared for Ba. No measured shift was compared for Tl.", "limits": "There is no silicon channel, gate metal or fixed charge, and the layer was put at the interface by hand. The potentials have no explicit long-range electrostatics. PET-MAD's energies favour large dipoles more than r²SCAN's do, so it probably exaggerates differences between layers. The slab's free faces can set its gap. The melt's height is fixed by an assumed volume for each oxide, which the added thickness mostly repeats.", "note": "This is one small glass. Its step scatters from glass to glass by 0.6 to 1.2 V, depending on the layer, so only the mean of many is a prediction. A state's shares are as the DFT code divides it among the atoms, and another division would give other shares.", "zero_of_the_shifts": "The blank only adds HfO₂ to HfO₂, which should shift nothing, yet its vacuum step lies 0.41 ± 0.05 V from that of the stack with no layer, for an unknown cause. So the zero of these shifts is unsure by about that much, and those from the blank were mostly more negative than the measured ones.", "threshold_shift_of_all_cells_V": {"mean": -1.543, "standard_error": 0.081, "cells": 124, "mean_from_the_stack_with_no_layer": -1.138}, "r2SCAN": {"vacuum_step_hafnia_less_silica_eV": 0.088, "slab_gap_eV": 2.863, "highest_filled_state_shares": {"Si": 0.0, "O": 0.92, "Hf": 0.04, "Tl": 0.0, "Ba": 0.04}, "lowest_empty_state_shares": {"Si": 0.02, "O": 0.3, "Hf": 0.0, "Tl": 0.66, "Ba": 0.02}, "threshold_shift_V": -1.542, "largest_force_left_eV_per_angstrom": 0.199, "dopants": {"Ba": {"effective_coordination_number": 5.34, "oxygen_bond_angstrom": 2.686, "share_of_its_oxygens_on_Si": 0.48, "share_of_its_oxygens_on_Hf": 0.55}, "Tl": {"effective_coordination_number": 2.73, "oxygen_bond_angstrom": 2.559, "share_of_its_oxygens_on_Si": 1.0, "share_of_its_oxygens_on_Hf": 0.0}}, "Si_O_Si_bridges": 41, "oxygens_on_one_Si": 14, "O_O_bonds": 0}, "structure_from_the_learned_potentials": {"cell_angstrom": [10.5, 10.5, 31.0], "elements": "Si O O O O Si O Si O O O O O O O O Si O O O O Si Si O Si Si Si Si O O O O O O O O O Si O O O Si Si O O O Si O Si Si Si Si O O Si O O O O O O O Si Si O O Si Si O Si O O O O O O O Hf O O O O O O Hf Hf Hf Hf Hf Hf Hf O O Hf Hf Hf Hf Hf Hf Hf Hf Hf Hf O O O O O Hf O O O Hf O O Hf O O O O O O O O O O O O O Hf O O Hf O O O O O Hf O O O O O O Tl O Ba O O Ba Tl O O Ba Tl Tl Tl O O Tl Ba Ba Ba O", "tags": "000001100110010111111111100010001000000110111110011101001001010011111110221112121112121112222121111112212212211121221112221222122211222211122112111111111111111111111", "positions_angstrom": [[9.438, 1.567, 7.381], [3.667, 6.087, 7.54], [10.252, 8.343, 5.76], [7.912, 2.169, 7.534], [0.241, 3.894, 8.662], [8.632, 9.623, 11.527], [3.57, 1.538, 17.005], [0.986, 3.529, 7.288], [6.335, 0.138, 7.295], [5.504, 4.225, 10.219], [2.091, 3.624, 14.769], [3.45, 8.221, 9.063], [4.907, 9.695, 5.403], [1.083, 1.975, 11.011], [9.073, 8.654, 8.26], [8.92, 4.525, 13.373], [8.315, 4.567, 11.897], [0.222, 2.72, 16.546], [9.683, 4.622, 10.99], [3.839, 9.62, 15.912], [9.989, 10.405, 10.977], [5.64, 5.755, 10.887], [4.892, 2.53, 16.641], [9.023, 9.312, 13.086], [9.484, 4.694, 9.371], [6.342, 1.71, 7.65], [2.511, 9.424, 8.473], [1.383, 8.343, 5.964], [9.311, 7.056, 14.293], [2.467, 2.821, 7.411], [5.47, 8.047, 7.344], [5.261, 2.635, 6.834], [6.177, 1.987, 9.271], [9.355, 0.16, 6.6], [1.267, 4.969, 6.614], [10.402, 2.577, 6.525], [9.43, 6.233, 9.0], [3.481, 10.419, 5.815], [10.253, 1.352, 8.775], [1.808, 10.353, 9.588], [5.505, 6.667, 9.514], [2.72, 5.62, 6.294], [2.78, 0.326, 16.116], [7.988, 4.058, 9.145], [3.455, 2.668, 12.681], [7.185, 5.707, 11.553], [9.104, 5.485, 14.712], [7.583, 8.795, 6.015], [6.082, 9.27, 6.48], [3.222, 2.543, 14.231], [1.095, 3.959, 16.075], [9.623, 7.763, 9.529], [2.229, 6.995, 5.53], [7.32, 0.03, 11.503], [9.071, 9.065, 6.671], [2.196, 9.582, 5.245], [2.568, 1.063, 14.628], [1.453, 8.596, 7.57], [3.56, 4.339, 5.627], [8.538, 8.229, 10.686], [3.37, 10.364, 7.455], [0.598, 7.827, 10.108], [4.518, 7.212, 8.352], [3.714, 2.834, 6.314], [4.679, 2.662, 14.995], [7.539, 3.138, 11.49], [8.423, 8.482, 14.413], [6.818, 3.302, 10.007], [7.759, 5.282, 15.51], [0.538, 0.806, 10.093], [6.221, 1.776, 17.115], [3.457, 1.497, 5.384], [0.278, 9.772, 23.729], [3.782, 1.998, 23.937], [4.465, 6.003, 11.894], [6.838, 8.264, 14.342], [2.029, 4.547, 17.264], [7.281, 0.526, 25.317], [8.988, 0.641, 21.985], [7.276, 9.772, 23.73], [5.51, 3.281, 22.088], [0.651, 6.224, 20.61], [2.037, 3.717, 22.006], [5.528, 6.933, 25.748], [7.302, 4.77, 21.661], [3.78, 0.524, 25.316], [8.906, 2.046, 20.55], [7.271, 9.916, 21.595], [2.052, 7.606, 20.137], [2.029, 8.363, 24.213], [9.03, 3.116, 24.233], [9.027, 4.49, 25.702], [2.03, 1.676, 25.753], [9.154, 7.245, 20.283], [5.529, 8.363, 24.213], [0.242, 10.055, 21.482], [5.603, 2.035, 20.408], [3.634, 5.344, 18.382], [5.579, 7.272, 20.419], [3.886, 4.531, 21.649], [3.772, 10.074, 21.533], [7.278, 5.782, 25.327], [3.778, 5.783, 25.327], [5.564, 8.596, 22.089], [9.028, 6.932, 25.748], [5.528, 9.737, 25.68], [9.28, 6.815, 18.403], [2.027, 4.49, 25.702], [5.53, 3.115, 24.234], [3.923, 8.656, 20.057], [7.139, 8.629, 20.005], [2.0, 0.555, 21.435], [0.278, 5.782, 25.326], [3.406, 6.036, 20.428], [3.777, 4.523, 23.748], [0.28, 0.526, 25.316], [8.964, 3.324, 22.168], [10.229, 0.757, 19.764], [10.284, 3.465, 19.984], [0.278, 4.524, 23.746], [5.529, 4.491, 25.701], [7.279, 4.524, 23.747], [0.31, 8.693, 19.927], [0.279, 2.001, 23.937], [9.032, 9.735, 25.681], [2.028, 6.932, 25.746], [5.56, 0.649, 21.907], [3.779, 7.246, 23.931], [0.278, 7.246, 23.929], [9.029, 8.362, 24.213], [5.517, 5.825, 21.87], [7.31, 6.148, 20.17], [2.031, 3.115, 24.233], [9.03, 1.675, 25.755], [7.279, 7.246, 23.93], [7.281, 2.0, 23.938], [4.151, 3.638, 19.825], [7.274, 3.388, 20.126], [0.169, 4.563, 21.586], [5.532, 1.675, 25.755], [2.03, 9.737, 25.681], [2.072, 8.562, 22.031], [9.02, 8.623, 21.979], [3.774, 9.771, 23.728], [0.032, 5.126, 15.459], [5.194, 10.244, 10.572], [7.256, 0.852, 19.963], [5.457, 9.764, 17.927], [9.04, 5.815, 21.832], [4.198, 0.782, 19.786], [0.456, 7.702, 16.788], [0.198, 1.621, 13.322], [2.443, 7.024, 18.252], [8.946, 9.262, 15.711], [9.425, 0.726, 17.168], [1.279, 8.392, 12.17], [7.055, 1.349, 13.653], [4.617, 9.141, 13.72], [5.225, 6.553, 18.486], [4.789, 4.049, 17.208], [5.546, 6.039, 14.65], [1.915, 2.027, 19.116], [7.467, 4.91, 17.931], [2.606, 4.101, 11.006], [1.431, 10.411, 16.855]]}, "structure_after_r2SCAN": {"cell_angstrom": [10.5, 10.5, 31.0], "elements": "Si O O O O Si O Si O O O O O O O O Si O O O O Si Si O Si Si Si Si O O O O O O O O O Si O O O Si Si O O O Si O Si Si Si Si O O Si O O O O O O O Si Si O O Si Si O Si O O O O O O O Hf O O O O O O Hf Hf Hf Hf Hf Hf Hf O O Hf Hf Hf Hf Hf Hf Hf Hf Hf Hf O O O O O Hf O O O Hf O O Hf O O O O O O O O O O O O O Hf O O Hf O O O O O Hf O O O O O O Tl O Ba O O Ba Tl O O Ba Tl Tl Tl O O Tl Ba Ba Ba O", "tags": "000001100110010111111111100010001000000110111110011101001001010011111110221112121112121112222121111112212212211121221112221222122211222211122112111111111111111111111", "positions_angstrom": [[9.438, 1.567, 7.381], [3.667, 6.087, 7.54], [10.252, 8.343, 5.76], [7.912, 2.169, 7.534], [0.241, 3.894, 8.662], [8.595, 9.552, 11.552], [3.76, 1.079, 16.989], [0.986, 3.529, 7.288], [6.335, 0.138, 7.295], [5.494, 4.188, 10.205], [2.392, 3.247, 14.467], [3.45, 8.221, 9.063], [4.907, 9.695, 5.403], [1.083, 1.912, 11.062], [9.073, 8.654, 8.26], [8.887, 4.387, 13.35], [8.306, 4.507, 11.873], [0.342, 2.341, 15.976], [9.676, 4.62, 10.985], [3.976, 9.164, 15.88], [9.904, 10.377, 10.943], [5.606, 5.703, 10.888], [5.087, 2.035, 16.637], [9.087, 9.116, 13.065], [9.489, 4.694, 9.365], [6.342, 1.71, 7.65], [2.511, 9.424, 8.473], [1.383, 8.343, 5.964], [9.562, 6.846, 14.24], [2.467, 2.821, 7.411], [5.47, 8.047, 7.344], [5.261, 2.635, 6.834], [6.184, 1.967, 9.266], [9.355, 0.16, 6.6], [1.267, 4.969, 6.614], [10.402, 2.577, 6.525], [9.43, 6.233, 9.0], [3.481, 10.419, 5.815], [10.253, 1.352, 8.775], [1.78, 10.336, 9.586], [5.47, 6.638, 9.534], [2.72, 5.62, 6.294], [2.958, -0.108, 16.092], [7.987, 4.064, 9.138], [3.882, 2.105, 12.58], [7.157, 5.643, 11.566], [9.377, 5.27, 14.663], [7.583, 8.795, 6.015], [6.082, 9.27, 6.48], [3.518, 2.053, 14.125], [1.335, 3.577, 15.77], [9.591, 7.76, 9.533], [2.229, 6.995, 5.53], [7.268, -0.07, 11.665], [9.071, 9.065, 6.671], [2.196, 9.582, 5.245], [2.778, 0.645, 14.594], [1.453, 8.596, 7.57], [3.56, 4.339, 5.627], [8.478, 8.188, 10.668], [3.37, 10.364, 7.455], [0.561, 7.845, 10.116], [4.518, 7.212, 8.352], [3.714, 2.834, 6.314], [4.915, 2.175, 14.98], [7.542, 3.085, 11.452], [8.608, 8.228, 14.396], [6.817, 3.29, 9.985], [8.191, 5.094, 15.69], [0.504, 0.783, 10.118], [6.431, 1.284, 17.077], [3.457, 1.497, 5.384], [0.337, 9.159, 23.729], [3.842, 1.385, 23.937], [4.443, 5.898, 11.927], [7.041, 7.88, 14.386], [2.213, 3.984, 17.056], [7.34, -0.087, 25.318], [9.059, 0.032, 21.967], [7.336, 9.159, 23.731], [5.567, 2.681, 22.085], [0.737, 5.598, 20.634], [2.108, 3.095, 21.988], [5.588, 6.32, 25.749], [7.37, 4.191, 21.676], [3.84, -0.089, 25.316], [8.969, 1.439, 20.541], [7.314, 9.323, 21.585], [2.144, 7.0, 20.153], [2.088, 7.75, 24.214], [9.089, 2.503, 24.233], [9.087, 3.877, 25.702], [2.09, 1.063, 25.753], [9.333, 6.598, 20.346], [5.589, 7.75, 24.213], [0.308, 9.455, 21.471], [5.672, 1.457, 20.417], [3.727, 4.777, 18.363], [5.626, 6.697, 20.44], [3.955, 3.931, 21.65], [3.841, 9.467, 21.548], [7.338, 5.169, 25.328], [3.838, 5.17, 25.327], [5.605, 7.996, 22.102], [9.088, 6.319, 25.748], [5.587, 9.124, 25.68], [9.349, 6.266, 18.439], [2.086, 3.877, 25.702], [5.59, 2.502, 24.234], [3.974, 8.069, 20.054], [7.033, 8.133, 19.967], [2.066, -0.046, 21.427], [0.338, 5.169, 25.326], [3.474, 5.435, 20.422], [3.837, 3.91, 23.748], [0.339, -0.087, 25.316], [9.042, 2.701, 22.157], [10.298, 0.155, 19.734], [10.347, 2.863, 19.942], [0.338, 3.911, 23.747], [5.588, 3.878, 25.702], [7.339, 3.912, 23.747], [0.413, 8.084, 19.92], [0.339, 1.388, 23.938], [9.091, 9.122, 25.681], [2.087, 6.319, 25.747], [5.622, 0.06, 21.911], [3.839, 6.633, 23.932], [0.338, 6.633, 23.93], [9.089, 7.748, 24.214], [5.573, 5.218, 21.871], [7.408, 5.641, 20.247], [2.09, 2.502, 24.233], [9.09, 1.062, 25.755], [7.338, 6.632, 23.93], [7.341, 1.387, 23.939], [4.227, 3.054, 19.799], [7.34, 2.828, 20.127], [0.245, 3.916, 21.591], [5.592, 1.062, 25.756], [2.09, 9.124, 25.682], [2.14, 7.961, 22.029], [9.064, 8.013, 21.928], [3.834, 9.158, 23.728], [0.4, 4.851, 15.158], [4.878, 10.665, 10.932], [7.316, 0.285, 19.961], [5.625, 9.216, 17.938], [9.139, 5.177, 21.868], [4.279, 0.19, 19.785], [0.499, 7.341, 16.912], [0.322, 1.112, 13.6], [2.488, 6.416, 18.25], [9.113, 9.009, 15.699], [9.531, 0.495, 17.094], [1.35, 8.351, 12.134], [7.287, 1.404, 13.661], [4.899, 8.784, 13.67], [5.301, 5.977, 18.481], [4.968, 3.542, 17.198], [5.916, 5.67, 14.761], [2.043, 1.412, 19.164], [7.534, 4.431, 17.99], [2.567, 3.931, 11.49], [1.569, 10.074, 16.814]]}, "run_times": ["melt and quench of 2 cells with the learned potential PET-MAD, 64 runs (165 atoms): 3,746 to 5,618 s each on 4 vCPUs (AMD EPYC).", "r²SCAN relaxation, 124 runs (165 atoms): 135 to 843 s each on 16 vCPUs (AMD EPYC, Intel Xeon).", "HSE06 single point, 4 runs (165 atoms): 507 to 550 s each on 16 vCPUs (AMD EPYC)."]}